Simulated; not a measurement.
{"formula": "C13H12ClNO3S", "space_group": "P-1", "property": "effective masses", "method": {"name": "r²SCAN+rVV10 without spin–orbit coupling or phonons, as the bare bands' conductivity masses, averaged over each edge's carriers at 300 K", "program": "The DFT code and BoltzTraP2 26.3.1"}, "notes": ["A carrier's mass is the harmonic mean over directions.", "The distance to the next band is the least at one k-point, among the states within 0.1 eV of the edge.", "A density-of-states mass gives the effective density of states at 300 K, and can lie under the conductivity mass where a band isn't parabolic.", "Values are capped at 50 mₑ. A heavier mass is only rough, and the interpolation's noise can make it far too light.", "Coordinates of k are in the reciprocal axes of the conventional cell.", "The remaining notes are on the crystal's structure and ground state.", "In a crystal of molecules, the gap in r²SCAN+rVV10 was typically 35 to 45% narrower than by G₀W₀ in our tests."], "caution": "Some of these results are doubtful; see the notes after them.", "structure": {"cell": {"a": 7.975, "b": 8.678, "c": 10.484, "alpha": 77, "beta": 75.77, "gamma": 66.89}, "sites": [["C", "2i", 0.0148, 0.1219, 0.3349], ["C", "2i", 0.0807, 0.2757, 0.5151], ["C", "2i", 0.0997, 0.6833, 0.5022], ["C", "2i", 0.1303, 0.7627, 0.5913], ["C", "2i", 0.1946, 0.0837, 0.3524], ["C", "2i", 0.1923, 0.4848, 0.1203], ["C", "2i", 0.227, 0.1592, 0.4431], ["C", "2i", 0.2172, 0.3665, 0.0403], ["C", "2i", 0.241, 0.6247, 0.0626], ["C", "2i", 0.2871, 0.39, 0.9051], ["C", "2i", 0.2788, 0.1313, 0.872], ["C", "2i", 0.3161, 0.6487, 0.9288], ["C", "2i", 0.3383, 0.532, 0.8489], ["H", "2i", 0.0151, 0.9393, 0.7315], ["H", "2i", 0.1081, 0.3326, 0.5861], ["H", "2i", 0.137, 0.466, 0.2255], ["H", "2i", 0.1353, 0.1568, 0.9224], ["H", "2i", 0.2153, 0.5943, 0.4459], ["H", "2i", 0.1776, 0.2578, 0.0846], ["H", "2i", 0.3096, -0.0084, 0.298], ["H", "2i", 0.3665, 0.1261, 0.4586], ["H", "2i", 0.3057, 0.0666, 0.7876], ["H", "2i", 0.3614, 0.7544, 0.8874], ["H", "2i", 0.3719, 0.0528, 0.942], ["H", "2i", 0.448, 0.4413, 0.6694], ["O", "2i", 0.3125, 0.2847, 0.8187], ["O", "2i", 0.3548, 0.8547, 0.6703], ["O", "2i", 0.4803, 0.6837, 0.4846], ["N", "2i", 0.422, 0.544, 0.7135], ["S", "2i", 0.3582, 0.7209, 0.6092], ["Cl", "2i", 0.2152, 0.7742, 0.1596]], "relaxed_in": "r²SCAN+rVV10", "starting_structure": "a measured one from the Crystallography Open Database"}, "values": {"electron_mass_mₑ": 15, "electron_masses_by_direction_mₑ": {"at 8° from [011]": 10, "at 15° from [01−1]": 12, "at 7° from the normal to the bc plane": "over 50"}, "electron_density_of_states_mass_mₑ": 12, "effective_density_of_conduction_states_at_300_K_per_cm3": 1e+21, "conduction_bottom_at": "near k = (0.23, 0, −0.08)", "distance_to_the_next_conduction_band_eV": 0.01, "hole_mass_mₑ": 10, "hole_masses_by_direction_mₑ": {"at 10° from a": 4.8, "at 13° from the normal to the ac plane": 13, "normal to the ab plane": "over 50"}, "hole_density_of_states_mass_mₑ": 8.2, "effective_density_of_valence_states_at_300_K_per_cm3": 5.8e+20, "valence_top_at": "zone-boundary point k = (0, 0.5, 0)", "distance_to_the_next_valence_band_eV": 0.05}, "ground_state": {"method": "r²SCAN+rVV10", "program": "dft", "energy_above_hull_meV_per_atom": 279, "magnetic_order": "none"}, "notes_on_the_results": {"notes": ["Electrons, whose edge lies at a point near k = (0.23, 0, −0.08): 10.0 mₑ at 8° from [011], 12.5 at 15° from [01−1] and 59 at 7° from the normal to the bc plane, with a harmonic mean of 15.2. Their density-of-states mass, with all bands and valleys, is 11.8 mₑ. At the edge's own wavevector, the next band lies 0.18 eV higher. Among the states within 0.1 eV of the edge, that vertical distance falls to about 0.01 eV.", "Holes, whose edge lies at the zone-boundary point k = (0, 0.5, 0): 4.76 mₑ at 10° from a, 13.3 at 13° from the normal to the ac plane and 1000 normal to the ab plane, with a harmonic mean of 10.5. Their density-of-states mass, with all bands and valleys, is 8.16 mₑ. At the edge's own wavevector, the next band lies 0.22 eV lower. Among the states within 0.1 eV of the edge, that vertical distance falls to about 0.05 eV.", "HSE06 puts the valence top at zone-boundary point k = (0, 0.5, 0.5), so the holes' masses may differ from these.", "The remaining notes are on the crystal's structure and ground state.", "Its volume ends 6% smaller than in the measured structure from which it began. The calculation leaves out thermal and zero-point expansion."], "on_the_method": {"known_error": "We have no test on crystals of molecules or on bands as narrow as its electrons' and holes', whose masses depend strongly on the functional, and whose real carriers often hop as small polarons."}}, "run_times": {"this_property": ["r²SCAN+rVV10 single point with band energies, 6 runs (62 atoms, 18 k-points): from 9 s (bands at 1 k-point) to 65 s (bands at 320 k-points) on 16 vCPUs, summing to 3.1 min.", "BoltzTraP2, band interpolation and Boltzmann transport (62 atoms, 6 bands, 336 irreducible k-points): 5 s on 4 vCPUs (AMD EPYC).", "Together these used 50 vCPU-minutes."]}}